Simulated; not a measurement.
{"material": "amorphous SiO₂/largely crystalline HfO₂ with an oxide layer of Y, at 10.9×10¹⁴ cations/cm²", "family": "thinner and thicker dipole layers between amorphous silica and largely crystalline hafnia", "design": {"dopant": "Y", "codopant": null, "share": 50, "cations": 12}, "added_cations_1e14_per_cm2": {"Y": 10.88}, "method": "Learned potentials made this structure. NEP89 quenched the two films, and PET-MAD relaxed them, and then, with every mass set to 25 u, melted the middle of the stack at 5000 K, held it at 3200 K for 4.5 ps, cooled it to 1400 K in 9 ps and then to 100 K, and relaxed it. r²SCAN at 500 eV (PAW, Γ point, dipole correction) then relaxed it for up to 12 steps, towards 0.12 eV/Å. Atoms tagged 0 stayed where the potentials put them, and those tagged 2 moved as one body. The undoped stacks' and crystalline oxides' values were calculated beforehand in the DFT code, with the same PAW files. A threshold shift is the vacuum step of a blank, which is the same stack with a layer of HfO₂, less this stack's. The blank's layer has as many cations as this one. What HSE06 adds to the blank is taken from a blank with eight. No cell was tested for whether bonds still join the silica to the hafnia.", "check_against_measurements": "At this dose the method failed its check. With La, Al and Y, mean shifts from the blank were 0.37 V off, where predicting no shift gives 0.29, though the three came out in the measured order. From the stack with no layer, which wasn't the check's zero, they were 0.20 V off. The measured values were interpolated or scaled from other doses, and the other elements and quantities are unchecked at this one. Measured with Y alone, in other stacks: −0.14 V for 0.1 nm of its oxide, and −0.22 V for 0.7 nm (Zheng et al., IEEE Transactions on Electron Devices, 2022).", "limits": "There is no silicon channel, gate metal or fixed charge, and the layer was put at the interface by hand. The potentials have no explicit long-range electrostatics. PET-MAD's energies favour large dipoles more than r²SCAN's do, so it probably exaggerates differences between layers. The slab's free faces can set its gap. The melt's height is fixed by an assumed volume for each oxide, which the added thickness mostly repeats.", "note": "This is one small glass. Its step scatters from glass to glass by 0.6 to 1.2 V, depending on the layer, so only the mean of many is a prediction. A state's shares are as the DFT code divides it among the atoms, and another division would give other shares.", "zero_of_the_shifts": "The blank only adds HfO₂ to HfO₂, which should shift nothing, yet its vacuum step lies 0.41 ± 0.05 V from that of the stack with no layer, for an unknown cause. So the zero of these shifts is unsure by about that much, and those from the blank were mostly more negative than the measured ones.", "threshold_shift_of_all_cells_V": {"mean": -0.667, "standard_error": 0.079, "cells": 128, "mean_from_the_stack_with_no_layer": -0.257}, "r2SCAN": {"vacuum_step_hafnia_less_silica_eV": -1.579, "slab_gap_eV": 4.089, "highest_filled_state_shares": {"Si": 0.02, "O": 0.95, "Hf": 0.0, "Y": 0.03}, "lowest_empty_state_shares": {"Si": 0.0, "O": 0.4, "Hf": 0.6, "Y": 0.0}, "threshold_shift_V": -0.004, "largest_force_left_eV_per_angstrom": 0.163, "dopants": {"Y": {"effective_coordination_number": 5.35, "oxygen_bond_angstrom": 2.275, "share_of_its_oxygens_on_Si": 0.39, "share_of_its_oxygens_on_Hf": 0.47}}, "Si_O_Si_bridges": 42, "oxygens_on_one_Si": 12, "O_O_bonds": 0}, "structure_from_the_learned_potentials": {"cell_angstrom": [10.5, 10.5, 31.0], "elements": "Si Si O O O O O Si O O Si O O O Si O O O Si O O Si Si O O O O Si O O O O Si O Si O Si O Si O O O O O Si O Si Si Si O O Si Si O O O O O O Si O O O O O Si O Si Si O Si O O O O Hf O Hf Hf Hf O O O O O O Hf Hf Hf O O O Hf Hf Hf O O O O O Hf O O O O Hf Hf O O Hf O Hf O O O Hf Hf O O O Hf Hf O O Hf O Hf Hf O Hf O Hf O O O O O O O O O O O O Y Y Y O O O O Y Y O O O O Y O Y O O O Y O O O O Y Y Y Y O O", "tags": "000111010100000011001001000110110001111011011111100000000101101100010110222122122112112112122112112122221111222212121212121111222122111111112222111111111111111111111111111111", "positions_angstrom": [[7.484, 8.54, 6.429], [7.099, 0.85, 6.418], [1.597, 6.34, 6.087], [5.325, 0.447, 12.553], [10.124, 7.007, 15.492], [10.478, 8.375, 11.363], [4.735, 9.194, 9.096], [3.189, 6.74, 14.436], [6.748, 2.186, 5.552], [0.361, 0.592, 11.22], [2.865, 2.581, 6.554], [6.34, 3.605, 7.662], [8.898, 7.745, 6.476], [1.711, 3.65, 6.118], [1.023, 4.974, 6.729], [5.766, 0.5, 7.318], [4.271, 6.604, 10.92], [8.024, 4.438, 12.248], [5.43, 6.338, 6.193], [4.28, 2.982, 5.914], [6.576, 2.419, 11.472], [6.027, 9.98, 8.568], [9.657, 0.68, 8.248], [10.086, 2.936, 11.769], [5.428, 6.012, 7.808], [2.886, 7.628, 8.044], [1.308, 4.886, 8.331], [4.902, 5.13, 10.804], [1.667, 6.282, 10.556], [9.919, 5.189, 6.537], [6.468, 0.278, 9.934], [10.289, 5.515, 12.89], [6.574, 5.019, 8.445], [10.076, 2.051, 9.042], [5.82, 3.424, 6.121], [1.812, 2.625, 10.423], [5.655, 1.101, 11.118], [5.33, 4.643, 12.275], [2.808, 7.222, 11.213], [6.456, 7.503, 5.763], [4.272, 1.605, 10.366], [9.91, 5.033, 10.286], [7.07, 8.876, 7.978], [2.642, 7.351, 12.865], [9.452, 5.687, 16.112], [6.324, 5.037, 10.013], [9.596, 4.559, 11.832], [6.627, 3.667, 12.506], [9.804, 9.768, 10.967], [3.097, 2.569, 8.154], [2.08, 8.963, 5.958], [1.762, 10.338, 6.788], [2.645, 7.499, 6.439], [8.332, 1.097, 7.438], [2.472, 10.2, 8.232], [7.482, 9.965, 5.618], [10.321, 6.966, 8.488], [2.687, 8.663, 10.489], [4.007, 6.961, 5.75], [0.564, 5.838, 9.459], [8.039, 1.135, 14.629], [2.395, 1.121, 6.034], [9.438, 10.014, 9.376], [3.841, 4.182, 10.07], [0.201, 0.15, 7.118], [9.241, 6.435, 7.366], [7.943, 5.784, 8.058], [0.312, 2.08, 10.539], [3.154, 8.936, 8.966], [1.435, 9.93, 17.38], [3.275, 2.707, 9.744], [5.884, 4.93, 5.465], [5.563, 4.196, 23.518], [5.566, 7.697, 23.512], [8.091, 0.703, 23.712], [0.188, 7.842, 21.336], [8.088, 7.701, 23.709], [4.307, 0.696, 25.096], [5.404, 0.631, 21.336], [9.556, 4.199, 25.107], [2.837, 7.694, 23.703], [1.552, 2.643, 17.918], [1.754, 5.64, 17.718], [0.316, 0.71, 23.514], [4.356, 5.913, 20.785], [7.785, 9.017, 18.078], [4.308, 4.195, 25.101], [0.285, 4.157, 21.481], [2.744, 9.464, 19.815], [5.597, 2.449, 25.475], [1.168, 8.122, 19.583], [0.312, 4.197, 23.524], [9.557, 7.7, 25.096], [5.491, 4.119, 21.256], [0.274, 1.058, 17.894], [3.157, 2.442, 25.53], [1.541, 9.476, 21.783], [4.949, 10.285, 16.28], [0.348, 9.451, 25.458], [8.015, 5.089, 15.711], [1.725, 9.447, 23.991], [0.315, 7.696, 23.514], [2.841, 0.7, 23.705], [3.158, 9.445, 25.516], [9.467, 9.555, 21.613], [0.268, 4.366, 18.375], [0.119, 0.645, 21.381], [4.276, 3.584, 19.438], [8.407, 5.955, 25.529], [9.56, 0.701, 25.099], [5.568, 0.707, 23.516], [1.721, 2.447, 24.004], [9.556, 4.725, 20.021], [5.596, 9.448, 25.463], [8.993, 7.512, 20.317], [6.973, 5.949, 24.001], [2.804, 2.405, 20.223], [8.088, 4.2, 23.721], [1.479, 0.752, 19.825], [3.158, 5.95, 25.527], [5.366, 7.55, 21.432], [6.975, 9.451, 23.999], [9.262, 2.762, 18.222], [9.497, 2.411, 21.401], [8.005, 9.36, 20.022], [6.766, 2.422, 21.804], [4.306, 7.694, 25.091], [1.72, 5.944, 24.003], [8.41, 9.45, 25.527], [8.076, 2.364, 19.994], [0.347, 5.952, 25.475], [6.973, 2.451, 24.006], [4.194, 9.302, 21.229], [6.904, 4.027, 19.767], [6.707, 9.484, 21.839], [9.419, 0.523, 19.509], [1.59, 4.093, 19.972], [5.878, 6.243, 17.626], [1.506, 2.421, 21.887], [10.391, 4.307, 16.168], [8.409, 2.449, 25.535], [5.596, 5.948, 25.468], [0.349, 2.446, 25.478], [2.837, 4.196, 23.718], [9.844, 0.726, 13.537], [4.554, 1.986, 17.433], [5.921, 1.074, 14.553], [3.684, 8.176, 18.567], [4.02, 4.154, 16.794], [3.23, 1.768, 15.539], [6.391, 3.292, 14.069], [0.348, 7.6, 13.346], [5.722, 8.528, 17.561], [9.494, 6.031, 17.751], [0.795, 9.75, 14.121], [1.035, 6.014, 21.872], [4.0, 0.767, 19.501], [2.129, 3.677, 15.796], [4.758, 6.671, 14.747], [3.852, 5.629, 18.559], [6.677, 5.901, 21.846], [10.385, 1.433, 15.994], [6.812, 0.742, 19.851], [7.734, 6.08, 19.258], [6.377, 7.9, 19.796], [2.45, 7.837, 15.442], [8.724, 10.097, 12.122], [2.466, 5.315, 14.501], [2.489, 10.173, 15.436], [5.763, 4.943, 15.683], [1.02, 7.659, 17.296], [8.475, 2.755, 16.016], [4.225, 2.367, 21.652], [6.381, 2.546, 16.599]]}, "structure_after_r2SCAN": {"cell_angstrom": [10.5, 10.5, 31.0], "elements": "Si Si O O O O O Si O O Si O O O Si O O O Si O O Si Si O O O O Si O O O O Si O Si O Si O Si O O O O O Si O Si Si Si O O Si Si O O O O O O Si O O O O O Si O Si Si O Si O O O O Hf O Hf Hf Hf O O O O O O Hf Hf Hf O O O Hf Hf Hf O O O O O Hf O O O O Hf Hf O O Hf O Hf O O O Hf Hf O O O Hf Hf O O Hf O Hf Hf O Hf O Hf O O O O O O O O O O O O Y Y Y O O O O Y Y O O O O Y O Y O O O Y O O O O Y Y Y Y O O", "tags": "000111010100000011001001000110110001111011011111100000000101101100010110222122122112112112122112112122221111222212121212121111222122111111112222111111111111111111111111111111", "positions_angstrom": [[7.484, 8.54, 6.429], [7.099, 0.85, 6.418], [1.597, 6.34, 6.087], [5.255, 0.338, 12.374], [9.638, 7.0, 15.044], [10.377, 8.24, 11.15], [4.735, 9.194, 9.096], [3.076, 6.848, 14.249], [6.748, 2.186, 5.552], [0.317, 0.468, 11.118], [2.865, 2.581, 6.554], [6.34, 3.605, 7.662], [8.898, 7.745, 6.476], [1.711, 3.65, 6.118], [1.023, 4.974, 6.729], [5.766, 0.5, 7.318], [4.267, 6.59, 10.866], [8.084, 4.28, 12.3], [5.43, 6.338, 6.193], [4.28, 2.982, 5.914], [6.474, 2.444, 11.355], [6.027, 9.98, 8.568], [9.657, 0.68, 8.248], [10.096, 2.809, 11.742], [5.428, 6.012, 7.808], [2.886, 7.628, 8.044], [1.308, 4.886, 8.331], [4.923, 5.126, 10.82], [1.657, 6.236, 10.522], [9.919, 5.189, 6.537], [6.523, 0.289, 9.883], [10.435, 5.322, 12.863], [6.574, 5.019, 8.445], [10.076, 2.051, 9.042], [5.82, 3.424, 6.121], [1.827, 2.543, 10.442], [5.633, 1.068, 11.011], [5.429, 4.752, 12.319], [2.794, 7.196, 11.114], [6.456, 7.503, 5.763], [4.252, 1.51, 10.251], [9.898, 4.971, 10.28], [7.07, 8.876, 7.978], [2.577, 7.372, 12.726], [8.976, 5.662, 15.642], [6.328, 5.023, 10.015], [9.649, 4.434, 11.816], [6.617, 3.606, 12.457], [9.729, 9.659, 10.831], [3.097, 2.569, 8.154], [2.08, 8.963, 5.958], [1.762, 10.338, 6.788], [2.645, 7.499, 6.439], [8.332, 1.097, 7.438], [2.472, 10.2, 8.232], [7.482, 9.965, 5.618], [10.321, 6.966, 8.488], [2.655, 8.659, 10.465], [4.007, 6.961, 5.75], [0.532, 5.814, 9.444], [7.763, 0.94, 14.358], [2.395, 1.121, 6.034], [9.391, 9.959, 9.266], [3.865, 4.103, 10.193], [0.201, 0.15, 7.118], [9.241, 6.435, 7.366], [7.943, 5.784, 8.058], [0.335, 1.978, 10.509], [3.154, 8.936, 8.966], [1.005, 9.854, 17.035], [3.276, 2.667, 9.736], [5.884, 4.93, 5.465], [4.884, 4.074, 22.941], [4.887, 7.575, 22.935], [7.412, 0.581, 23.136], [-0.47, 7.733, 20.783], [7.409, 7.579, 23.132], [3.628, 0.574, 24.519], [4.752, 0.496, 20.765], [8.878, 4.077, 24.53], [2.158, 7.571, 23.126], [1.108, 2.576, 17.476], [1.314, 5.477, 17.11], [-0.363, 0.587, 22.937], [3.745, 5.786, 20.264], [7.169, 8.857, 17.463], [3.629, 4.072, 24.524], [-0.349, 4.056, 20.914], [2.111, 9.349, 19.22], [4.918, 2.326, 24.898], [0.559, 7.972, 19.064], [-0.366, 4.074, 22.948], [8.878, 7.578, 24.519], [4.906, 3.978, 20.706], [-0.205, 1.013, 17.417], [2.478, 2.32, 24.953], [0.87, 9.366, 21.216], [4.395, 10.15, 15.884], [-0.33, 9.329, 24.882], [7.506, 5.11, 15.319], [1.046, 9.325, 23.414], [-0.364, 7.573, 22.937], [2.162, 0.577, 23.128], [2.479, 9.322, 24.94], [8.796, 9.452, 21.028], [-0.236, 4.294, 17.86], [-0.551, 0.53, 20.822], [3.729, 3.444, 18.977], [7.728, 5.832, 24.952], [8.881, 0.578, 24.522], [4.889, 0.584, 22.939], [1.042, 2.324, 23.427], [8.995, 4.681, 19.453], [4.918, 9.325, 24.886], [8.36, 7.419, 19.738], [6.294, 5.827, 23.424], [2.174, 2.31, 19.711], [7.41, 4.078, 23.144], [0.848, 0.671, 19.316], [2.48, 5.827, 24.95], [4.75, 7.436, 20.851], [6.297, 9.329, 23.422], [8.837, 2.686, 17.72], [8.849, 2.302, 20.765], [7.361, 9.229, 19.396], [6.13, 2.266, 21.212], [3.627, 7.572, 24.514], [1.042, 5.822, 23.426], [7.731, 9.328, 24.95], [7.44, 2.198, 19.357], [-0.332, 5.829, 24.898], [6.294, 2.328, 23.429], [3.547, 9.152, 20.634], [6.347, 3.896, 19.215], [6.046, 9.353, 21.264], [8.79, 0.39, 18.889], [1.043, 4.053, 19.477], [5.356, 6.018, 17.192], [0.84, 2.31, 21.329], [9.914, 4.274, 15.65], [7.73, 2.327, 24.958], [4.918, 5.826, 24.891], [-0.33, 2.324, 24.901], [2.158, 4.073, 23.141], [9.629, 0.679, 13.344], [4.147, 1.898, 17.106], [5.677, 0.824, 14.397], [3.036, 8.004, 17.987], [3.679, 3.971, 16.412], [2.795, 1.736, 15.188], [6.255, 3.117, 13.956], [0.21, 7.571, 13.151], [5.139, 8.278, 16.915], [9.074, 5.994, 17.274], [0.548, 9.66, 13.843], [0.385, 5.908, 21.326], [3.362, 0.658, 18.99], [1.788, 3.67, 15.361], [4.573, 7.164, 14.766], [3.326, 5.485, 18.082], [6.067, 5.778, 21.274], [10.087, 1.443, 15.509], [6.144, 0.602, 19.254], [7.16, 5.946, 18.695], [5.753, 7.771, 19.206], [1.974, 7.683, 15.113], [8.602, 9.973, 11.92], [2.931, 5.241, 14.248], [2.184, 10.144, 15.168], [5.222, 4.972, 15.2], [0.554, 7.549, 16.874], [8.023, 2.727, 15.55], [3.578, 2.228, 21.146], [6.099, 2.174, 16.409]]}, "run_times": ["melt and quench of 2 cells with the learned potential PET-MAD, 64 runs (174 atoms): 2,222 to 5,512 s each on 4 vCPUs (AMD EPYC, Intel Xeon).", "r²SCAN relaxation, 128 runs (174 atoms): 111 to 937 s each on 16 vCPUs (AMD EPYC, Intel Xeon).", "HSE06 single point, 4 runs (174 atoms): 446 to 554 s each on 16 vCPUs (AMD EPYC)."]}